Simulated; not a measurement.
{"formula": "Ca5Ag3", "space_group": "P6_3/mcm", "property": "electric field gradients and quadrupole couplings", "method": {"name": "r²SCAN", "program": "dft", "known_error": "In our tests on 74 crystals, 83 quadrupole couplings of various elements lay typically 10% from the measured ones, and within 25% four times in five, though small ones can be far off."}, "notes": ["The gradients are for atoms at rest. Vzz is the tensor's principal value of largest size. A coupling is the size of eQVzz/h, for the isotope's tabulated quadrupole moment Q (Stone, IAEA, INDC(NDS)-0833, 2021). A site's number counts its element's sites in the structure's order."], "caution": "Some of these results are doubtful; see the notes after them.", "values": {"sites": {"Ca1": {"Vzz_1e21_V_per_m2": 1.14, "asymmetry": 0.0, "Vzz_axis": "along c (towards a neighbouring Ca)", "isotope": "43Ca", "quadrupole_coupling_size_MHz": 1.12, "highest_NQR_line_MHz": 0.241}, "Ca2": {"Vzz_1e21_V_per_m2": -1.29, "asymmetry": 0.1, "Vzz_axis": "at right angles to c (towards a neighbouring Ag)", "isotope": "43Ca", "quadrupole_coupling_size_MHz": 1.28, "highest_NQR_line_MHz": 0.273}, "Ag": {"Vzz_1e21_V_per_m2": 2.63, "asymmetry": 0.39}}}, "structure": {"cell": {"a": 9.045, "c": 6.703}, "sites": [["Ca", "4d", "1/3", "2/3", 0], ["Ca", "6g", 0.255, 0, 0.25], ["Ag", "6g", 0.606, 0, 0.25]], "relaxed_in": "r²SCAN", "starting_structure": "a calculated one from the Alexandria database"}, "ground_state": {"method": "r²SCAN", "program": "dft", "energy_above_hull_meV_per_atom": 34, "magnetic_order": "none"}, "notes_on_the_results": {"notes": ["At Ag, a coarser mesh of k-points may change the gradient by up to a quarter, or by 0.04 × 10²¹ V/m² where it is small.", "The remaining notes are on the crystal's structure and ground state.", "The crystal lies 34 meV per atom above another structure of this formula, a measured one (COD 1509954) in space group I4/mcm."]}, "run_times": {"this_property": ["r²SCAN single point with electric field gradients, 2 runs (16 atoms): 15 s (288 k-points) and 18 s (490 k-points) on 16 vCPUs (Intel Xeon)."]}}